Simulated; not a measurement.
{"formula": "C2H4F2O6Pb2S2", "space_group": "C2/c", "property": "refractive index and optical absorption", "method": {"name": "r²SCAN+rVV10 by independent particles, moved to HSE06's gap, without excitons, local fields, phonons or spin–orbit coupling", "program": "dft", "known_error": "In our tests on 54 crystals with direct gaps over 1.2 eV, it missed the refractive index measured below the gap by 3% on average, while Abbe numbers were about a quarter too high, and absorption near the edge was often only half the measured."}, "notes": ["The onsets share the error of HSE06's gap. In our tests on ten halides of Tl or Pb, HSE06 without spin–orbit coupling missed the measured gap by 0.3 eV on average, either way.", "In our tests on five halides of Tl or Pb, HSE06's gap with the coupling was 0.4 to 1.0 eV narrower than the measured one.", "Coordinates of k are in the reciprocal axes of the conventional cell.", "The remaining notes are on the crystal's structure and ground state.", "The gap in r²SCAN+rVV10 is typically 20 to 30% too narrow, by our tests.", "With spin–orbit coupling a gap in r²SCAN+rVV10 is usually too narrow, so it needn't be nearer the real one than the gap without."], "caution": "Some of these results are doubtful; see the notes after them.", "structure": {"cell": {"a": 21.542, "b": 4.591, "c": 8.784, "beta": 100.11}, "sites": [["Pb", "8f", 0.1942, 0.0184, 0.352], ["H", "8f", 0.025, 0.2532, 0.6153], ["H", "8f", 0.0288, 0.2532, 0.4139], ["C", "8f", 0.0269, 0.3902, 0.5146], ["O", "8f", 0.0969, 0.2431, 0.1904], ["O", "8f", 0.1024, 0.2481, 0.9156], ["O", "8f", 0.1506, 0.3573, 0.5823], ["S", "8f", 0.1, 0.424, 0.0543], ["F", "8f", 0.2478, 0.4606, 0.8751]], "relaxed_in": "r²SCAN+rVV10", "starting_structure": "a measured one from the Crystallography Open Database"}, "values": {"refractive_index_at_long_wavelengths": 1.79, "electronic_permittivity": 3.22, "refractive_index_at_589_nm": 1.82, "refractive_index_at_589_nm_by_polarisation": {"along b": 1.81, "at 5° from c": 1.82, "nearly perpendicular to the bc plane": 1.83}, "birefringence_at_long_wavelengths": 0.018, "birefringence_at_589_nm": 0.019, "abbe_number": 43, "onset_of_direct_absorption_at_1_per_μm_eV": 5.85, "onset_above_band_gap_eV": 0.02, "onset_of_direct_absorption_at_10_per_μm_eV": 5.9, "direct_absorption_at_589_nm_per_μm": 0, "efficiency_of_an_ideal_solar_cell_0.5_μm_thick_by_direct_absorption_percent": 0.0}, "ground_state": {"method": "r²SCAN+rVV10", "program": "dft", "energy_above_hull_meV_per_atom": 96, "magnetic_order": "none"}, "notes_on_the_results": {"notes": ["Every transition is moved up by 0.90 eV, which makes the least direct gap 5.85 eV, as in HSE06. That is also its band gap, to within 0.02 eV.", "The transition across r²SCAN+rVV10's least direct gap, at a point near k = (0, 0.5, 0), is allowed: its Kane energy 2|p|²/m is 1.77 eV, as a mean over polarisations. That is summed over the 2 transitions within about 0.03 eV of the lowest. Another strong transition lies only 0.07 eV higher, and isn't counted.", "The polarisations' onsets lie close together: their spread, from where one reaches 1 per μm to where all do, is 0.01 eV.", "Up to 13 eV, the mean ε₂, smoothed, has peaks of 2.7 at 6.9 eV, 5.1 at 8.4 eV, 3.6 at 10.1 eV and 3.0 at 11.7 eV.", "Spin–orbit coupling, which is left out, narrows the least direct gap by 0.55 eV, and may move the onsets by as much."]}, "run_times": {"this_property": ["HSE06 single point with band energies (36 atoms, 15 k-points, bands at 4 k-points): 33 s on 16 vCPUs (AMD EPYC).", "r²SCAN+rVV10 single point with independent-particle optics, 2 runs (36 atoms, 48 k-points): 21 s (1 k-point for the optics, 63 empty bands) and 6.2 min (97 empty bands) on 16 vCPUs (AMD EPYC).", "Together these used 1.9 vCPU-hours."]}}